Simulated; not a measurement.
{"formula": "Tl3Er2YS6", "space_group": "C2/m", "property": "band gap", "method": {"name": "HSE06, without phonons or spin–orbit coupling, but for the values that name the coupling", "program": "our DFT code", "known_error": "In our tests on six semiconductors with 4f electrons in the core, HSE06's gap was narrower than the measured one, mostly an edge of absorption, by 0.35 eV on average and by up to 0.6."}, "notes": ["Real 4f levels can lie within the gap, and absorb light below it.", "Coordinates of k are in the reciprocal axes of the conventional cell.", "The remaining notes are on the crystal's structure and ground state.", "Er is calculated as trivalent, with its 4f electrons held in the core, so their moment and levels are left out. Its PAW file is pslibrary's, regenerated with an added f projector that was set by agreement with VASP.", "The ground state's values with spin–orbit coupling are our DFT code's without it, plus the changes that VASP finds in r²SCAN, since our DFT code can't add it with our PAW files that hold 4f electrons in the core."], "caution": "The crystal's structure or ground state is in some doubt; see the notes after the results.", "values": {"band_gap_eV": 1.96, "gap_type": "indirect", "valence_top_at": "zone-boundary point k = (0, 0, 0.5)", "conduction_bottom_at": "zone-boundary point k = (0, 1, 0)", "least_direct_gap_eV": 2.56, "least_direct_gap_at": "zone-boundary point k = (0, 0, 0.5)", "band_gap_with_spin_orbit_eV": 1.84, "least_direct_gap_with_spin_orbit_eV": 2.34}, "structure": {"cell": {"a": 6.861, "b": 11.885, "c": 7.804, "beta": 107.05}, "sites": [["Tl", "2a", 0, 0, 0], ["Tl", "4g", 0, 0.3338, 0], ["Er", "4h", 0, 0.1667, 0.5], ["Y", "2d", 0, 0.5, 0.5], ["S", "4i", 0.2299, 0, 0.6982], ["S", "8j", 0.2345, 0.3319, 0.6989]], "relaxed_in": "r²SCAN+rVV10", "starting_structure": "a calculated one from the Alexandria database"}, "ground_state": {"method": "r²SCAN+rVV10", "program": "our DFT code", "energy_above_hull_meV_per_atom": 0, "band_gap_eV": 1.63, "band_gap_with_spin_orbit_eV": 1.52, "magnetic_order_without_4f_moments": "none"}, "notes_on_the_results": {"notes": ["The gap with spin–orbit coupling is HSE06's, less the 0.12 eV that the coupling takes from the gap in VASP's r²SCAN on this structure. That is only an estimate, and may be too wide, since VASP's band edges weren't searched for. The least direct gap with it is estimated in the same way. The coupling can't be added in our DFT code, since our PAW files with 4f electrons in the core are only scalar-relativistic.", "The remaining notes are on the crystal's structure and ground state.", "The ground state's band edges weren't searched for again with spin–orbit coupling, so its gap with that may be too wide."]}, "run_times": {"this_property": ["Our DFT code, HSE06 single point with band energies (12 atoms, 36 k-points, bands at 3 k-points): 3.4 min on 16 vCPUs (Intel Xeon)."]}}